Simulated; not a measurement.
{"formula": "OsAl2", "space_group": "I4/mmm", "property": "a structure, formation energy and energy above competing phases from up to four learned potentials", "method": {"name": "a look by learned potentials, starting from the crystal as relaxed in r²SCAN", "program": "UPET 0.3.1; MACE 0.3.16; ASE 3.30", "run_in": "the learned potential PET-MAD", "as_run": ["Learned potentials relaxed the crystal again, with its symmetry kept, so the structure and all values here come from their relaxations and not from DFT's. They give no moments and no gap. This is PET-MAD's structure."], "in_general": "Up to four learned potentials, and not DFT, relax the crystal, its elements and its likeliest competing phases: PET-MAD 1.6 and PET-OMATPES, which learned r²SCAN, and PET-OMat and MACE-MPA-0, which learned PBE. The first that suits it gives the values. None has dispersion or tells magnetic orders apart. For nine in ten dense, nonmagnetic crystals, volume was within 1% of r²SCAN's, and energy above competing phases within 25 meV per atom. ASE relaxes each structure, and our own scripts compare their energies. A gas is taken as a solid, with a fixed correction to r²SCAN's gas in the potentials that learned that functional."}, "notes": ["potential | learned from | space group | volume (Å³ per atom) | formation energy (eV per atom) | height above the lowest mixture (meV per atom) | height above the formula's lowest other listed structure (meV per atom)", "Fixed settings of the potentials' relaxations of a crystal and its competing phases, unless a run says otherwise: BFGS moves the atoms and the cell together, in steps of up to 0.15 Å, until the forces are under 0.003 eV/Å or ten energies in a row lie within 0.04 meV per atom. It stops after 300 steps, or fewer in a cell of over 20 atoms, and has then settled only if its energy moved by under 2 meV per atom in the last fifth of those steps."], "values": {"volume_in_a_learned_potential_at_its_own_relaxed_structure_in_Å³_per_atom": 13.89, "formation_energy_in_a_learned_potential_at_its_own_relaxed_structures_in_eV_per_atom": -0.605, "energy_above_competing_phases_in_a_learned_potential_at_its_own_relaxed_structures_in_meV_per_atom": -50}, "structure": {"cell": {"a": 3.157, "c": 8.31}, "sites": [["Os", "2a", 0, 0, 0], ["Al", "4e", 0, 0, 0.3387]], "relaxed_in": "r²SCAN", "starting_structure": "a calculated one from the Materials Project"}, "notes_on_the_results": {"notes": ["Learned potentials relaxed the crystal again, with its symmetry kept, so the structure and all values here come from their relaxations and not from DFT's. They give no moments and no gap. This is PET-MAD's structure.", "Relaxed OsAl₂: space group I4/mmm, 3 atoms in the primitive cell, 13.89 Å³ per atom, 9.73 g/cm³", "{\"group\": \"I4/mmm\", \"cell\": {\"a\": 3.176, \"c\": 8.262}, \"sites\": [[\"Os\", \"2a\", 0, 0, 0], [\"Al\", \"4e\", 0, 0, 0.3402]]}", "Neighbours: Os has 10 Al (8 at 2.60 and 2 at 2.81 Å) and 4 Os at 3.18 Å. Al has 5 Os (4 at 2.60 and 1 at 2.81 Å) and 5 Al (1 at 2.64 and 4 at 2.70 Å).", "PET-MAD | r²SCAN | I4/mmm | 13.89 | −0.605 | −50 | −19", "PET-OMATPES | r²SCAN | I4/mmm | 13.79 | −0.669 | −80 | −15", "PET-OMat | PBE | I4/mmm | 14.10 | −0.570 | −71 | −35", "MACE-MPA-0 | PBE | I4/mmm | 13.78 | −0.564 | −66 | −49", "Each potential's energies are on its own scale. It relaxed the elements too, and the listed phases that were likeliest to compete: 4 compounds of other formulas and one other structure of this formula. In PET-MAD the energy above these competing phases is −50 meV per atom, which is the height above the mixture.", "In each potential, the lowest mixture is 52% Os₃Al₈ (structure by analogy, space group C2/c) and 48% Os₂Al₃ (from the Materials Project, space group I4/mmm), by atoms. In each potential, the formula's lowest other listed structure is OsAl₂ (structure by analogy, space group Fddd).", "Relaxing the crystal took 10 steps in PET-MAD, 10 steps in PET-OMATPES (from PET-MAD's result), 5 steps in PET-OMat and 7 steps in MACE-MPA-0."]}, "run_times": {"this_calculation": ["The learned potentials MACE-MPA-0, PET-MAD, PET-OMat and PET-OMATPES, relaxation in each, 10 runs: from 16 s (1 atom) to 32 s (17 atoms) on 4 vCPUs, summing to 4.2 min."]}}